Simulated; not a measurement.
{"formula": "V2FeAl", "space_group": "I4/mmm", "property": "electric field gradients and quadrupole couplings", "method": {"name": "r²SCAN", "program": "dft", "known_error": "In our tests on 74 crystals, none a known magnet or with a U, 83 quadrupole couplings lay typically 10% from the measured ones, but small ones can be far off, and in four salts with nearly degenerate d orbitals Fe's Mössbauer splittings were mostly 1.6 to 3 times too large."}, "notes": ["The gradients are for atoms at rest. Vzz is the tensor's principal value of largest size. A coupling is the size of eQVzz/h, for the isotope's tabulated quadrupole moment Q (Stone, IAEA, INDC(NDS)-0833, 2021). A site's number counts its element's sites in the structure's order.", "The gradients are those of the magnetic state, whose order, uneven filling of the orbitals or slight distortion can give a site a gradient or an asymmetry that the structure's symmetry forbids. Where it makes a site's atoms differ, the largest is given. An NQR line leaves out the hyperfine field of that order, which would split it.", "The remaining notes are on the crystal's structure and ground state.", "r²SCAN puts the magnetic metals Cr, Fe and Co too low in energy beside many of their compounds, so one that has been made can seem unstable, most of all where that element is among its competing phases.", "r²SCAN can give a metal moments that are too large, or that the real one lacks, and can choose the wrong order."], "caution": "Some of these results are doubtful; see the notes after them.", "values": {"sites": {"V1": {"Vzz_1e21_V_per_m2": -4.61, "asymmetry": 0.39, "isotope": "51V", "quadrupole_coupling_size_MHz": 5.79, "highest_NQR_line_MHz": 1.22}, "V2": {"Vzz_1e21_V_per_m2": -1.34, "asymmetry": 0.0, "isotope": "51V", "quadrupole_coupling_size_MHz": 1.68, "highest_NQR_line_MHz": 0.361}, "Fe": {"Vzz_1e21_V_per_m2": -0.9, "asymmetry": 0.0}, "Al": {"Vzz_1e21_V_per_m2": 0.58, "asymmetry": 0.0, "Vzz_axis": "along c", "isotope": "27Al", "quadrupole_coupling_size_MHz": 2.06, "highest_NQR_line_MHz": 0.617}}}, "structure": {"cell": {"a": 4.194, "c": 12.006}, "sites": [["V", "4c", 0, 0.5, 0], ["V", "4e", 0, 0, 0.1302], ["Fe", "4d", 0, 0.5, 0.25], ["Al", "4e", 0, 0, 0.368]], "relaxed_in": "r²SCAN", "starting_structure": "a calculated one from the Alexandria database"}, "ground_state": {"method": "r²SCAN", "program": "dft", "energy_above_hull_meV_per_atom": 59, "magnetic_order": "ferrimagnetic"}, "notes_on_the_results": {"notes": ["By Löwdin's projections, Al's p orbital along the axis of Vzz holds 0.90 electrons, and the two across it 0.98 each on average. These counts move charge from anions to cations, so they compare only between sites with like neighbours, and to about 0.03 electron. In our tests an imbalance of under 0.2 electron followed the gradient poorly.", "At V1, V2 and Fe, a coarser mesh of k-points may change the gradient by up to a quarter, or by 0.04 × 10²¹ V/m² where it is small."]}, "run_times": {"this_property": ["r²SCAN single point with electric field gradients, 2 runs (8 atoms, spin-polarised): 31 s (1,944 k-points) and 56 s (4,000 k-points) on 16 vCPUs (AMD EPYC).", "r²SCAN single point (8 atoms, 800 k-points, spin-polarised): 60 s on 4 vCPUs (AMD EPYC).", "Together these used 27 vCPU-minutes."]}}